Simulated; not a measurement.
{"formula": "CrIrI6", "space_group": "C2", "property": "magnetocrystalline anisotropy and orbital moments", "method": {"name": "r²SCAN with spin–orbit coupling, in the projected form, by second variation", "program": "dft", "known_error": "On insulators with first-row d³ or high-spin d⁵ ions in our tests, it missed the measured anisotropy by up to 0.35 meV per magnetic atom. On eight of those in the DFT code, second variation missed by up to 0.13 meV, which was half of that crystal's measured value, and gave the wrong sign for one with a tiny anisotropy. r²SCAN has no unique form for spins that can tilt. On 60 random magnets with small cells, in the DFT code but with older PAW data and coarser k-meshes, the spin–orbit part in its multicollinear form, which we trust less, differed from the projected form's by a median of 21%, and had the other sign for 6. In the projected form, second variation came within 10% of self-consistent runs for 56 of the 58 of those that had both."}, "notes": ["These values belong to the calculated collinear order, which may well not be the real one, and another order would have others.", "With so heavy an element, second variation can be a third off a self-consistent result.", "The anisotropy is for 0 K, and includes the dipolar energy. We haven't tested the orbital moments against measurements.", "An element's sites are numbered as they come in the structure.", "The remaining notes are on the crystal's structure and ground state.", "In our tests on five chlorides and bromides, the gap in r²SCAN with a U was up to 1.5 eV too narrow.", "r²SCAN+U+rVV10 can choose the wrong magnetic order, or give one to a crystal that really has none."], "caution": "Some of these results are doubtful; see the notes after them.", "structure": {"cell": {"a": 6.857, "b": 11.869, "c": 6.95, "beta": 108.1}, "sites": [["Cr", "2a", 0, 0, 0], ["Ir", "2a", 0, 0.3332, 0], ["I", "4c", 0.2209, 0.1698, 0.2351], ["I", "4c", 0.2438, 0.4892, 0.2324], ["I", "4c", 0.2467, 0.3408, 0.7681]], "relaxed_in": "r²SCAN+U+rVV10 (U = 1 eV on Cr)", "starting_structure": "a calculated one from the Open Quantum Materials Database"}, "values": {"anisotropy_constant_MJ_per_m3": 0.12, "anisotropy_energy_meV_per_magnetic_atom": 0.2, "easy_axis": "[0.30 0 1]", "hard_axis": "[1 0 0.01]", "direction_is_clear_of_the_known_error": false, "spin_magnetisation_T": 0.13, "orbital_moments_μB": {"spins along [0.30 0 1]": {"Cr": 0.057, "I1": 0.01, "I2": 0.01, "I3": 0.011}, "spins along b": {"Cr": 0.051, "I1": 0.009, "I2": 0.014, "I3": 0.004}}}, "ground_state": {"method": "r²SCAN+U+rVV10", "program": "dft", "energy_above_hull_meV_per_atom": 11, "magnetic_order": "ferromagnetic", "kind_of_order_is_decided_in_this_method": false}, "notes_on_the_results": {"notes": ["Spin–orbit coupling is added to the collinear state by second variation. In r²SCAN the spin moments within atomic spheres are Cr 3.04, I1 −0.03, I2 −0.03, I3 −0.03 μB. This calculation leaves out the U, so its moments and gap differ from the ground state's. Without spin–orbit coupling, and on a rough k-mesh, the gap is about 1.2 eV.", "The easiest direction comes out as [0.30 0 1]. Spins along b cost 0.202 meV per magnetic atom more, and along [1 0 0.01], the hardest, 0.294. The barrier between the first two is K = 0.120 MJ/m³, to within about 0.045 from the k-points and their smearing. In our tests on insulators semilocal functionals have missed by as much as this K, so which direction is easiest is in some doubt.", "In meV per magnetic atom, the energy along b less that along [0.30 0 1] is made of +0.203 from spin–orbit coupling in second variation and −0.001 from the dipolar fields between the atoms (without a sample's shape). Half the change in each element's spin–orbit energy is Cr +0.029, Ir +0.001, I +0.153. That splits what two elements cause together equally between them, and would add up to the first part if second order were exact.", "Orbital moments are means over a site's atoms, projected on orthogonalised (Löwdin) atomic orbitals, in second variation, and positive where parallel to the atom's spin.", "The anisotropy field 2|K|/M would be 2.33 T and the hardness 2.99, but no field, magnetic hardness or energy product is given as a value where μ₀M is under 0.2 T.", "The dipolar part is summed over the spin density of the run without spin–orbit coupling. It leaves out each atom's field on itself, taking an atom to be all the points that lie nearest to it.", "In its projected form, r²SCAN sees the spin density only along the direction that is being tested, so a tilt of the spins away from that direction has no exchange field.", "The finest k-mesh has 504 points, with a smearing of 0.05 eV. The directions are compared by their free energies at that smearing. The PAW data and the cutoff, of 627 eV, are the defaults of the DFT code.", "The remaining notes are on the crystal's structure and ground state.", "The magnetic order is undecided, since the lowest states are too close to rank with confidence.", "The gap depends on the order: in r²SCAN+U+rVV10 and on the same k-points, another state, with opposed spins and no net moment, has a gap that is 0.13 eV wider."]}, "run_times": {"this_property": ["r²SCAN single point (8 atoms, 63 k-points, spin-polarised): 47 s on 4 vCPUs (Intel Xeon).", "NumPy and SciPy, dipolar sum over the spin density: 7 s on 4 vCPUs (Intel Xeon).", "r²SCAN single point with force-theorem magnetic anisotropy, continued from the converged state (8 atoms, 63 k-points, 504-point k-mesh for the non-self-consistent bands, spin-polarised): 4.8 min on 4 vCPUs (Intel Xeon).", "Together these used 23 vCPU-minutes."]}}